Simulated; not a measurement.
{"formula": "La3ScIn2", "space_group": "Ibam", "property": "electric field gradients and quadrupole couplings", "method": {"name": "r²SCAN", "program": "dft", "known_error": "In our tests on 74 crystals, none a known magnet or with a U, 83 quadrupole couplings lay typically 10% from the measured ones, but small ones can be far off, and in four salts with nearly degenerate d orbitals Fe's Mössbauer splittings were mostly 1.6 to 3 times too large."}, "notes": ["The gradients are for atoms at rest. Vzz is the tensor's principal value of largest size. A coupling is the size of eQVzz/h, for the isotope's tabulated quadrupole moment Q (Stone, IAEA, INDC(NDS)-0833, 2021). A site's number counts its element's sites in the structure's order.", "Spin–orbit coupling is left out, which can move the gradients at and beside In. In our tests it moved some heavy elements' by next to nothing, and Bi's in Bi₂Se₃ by over half.", "The gradients are those of the magnetic state, whose order, uneven filling of the orbitals or slight distortion can give a site a gradient or an asymmetry that the structure's symmetry forbids. Where it makes a site's atoms differ, the largest is given. An NQR line leaves out the hyperfine field of that order, which would split it.", "The remaining notes are on the crystal's structure and ground state.", "r²SCAN can give a metal moments that are too large, or that the real one lacks, and can choose the wrong order."], "caution": "Some of these results are doubtful; see the notes after them.", "structure": {"cell": {"a": 6.798, "b": 17.06, "c": 6.726}, "sites": [["La", "4a", 0, 0, 0.25], ["La", "8j", 0.2517, 0.1782, 0], ["Sc", "4b", 0.5, 0, 0.25], ["In", "8j", 0.2295, 0.3733, 0]], "relaxed_in": "r²SCAN", "starting_structure": "a calculated one from the Alexandria database"}, "values": {"sites": {"La1": {"Vzz_1e21_V_per_m2": 12.7, "asymmetry": 0.57, "isotope": "139La", "quadrupole_coupling_size_MHz": 63.4, "highest_NQR_line_MHz": 13.1}, "La2": {"Vzz_1e21_V_per_m2": 6.94, "asymmetry": 0.05, "isotope": "139La", "quadrupole_coupling_size_MHz": 34.6, "highest_NQR_line_MHz": 7.41}, "Sc": {"Vzz_1e21_V_per_m2": 1.85, "asymmetry": 0.93, "isotope": "45Sc", "quadrupole_coupling_size_MHz": 9.85, "highest_NQR_line_MHz": 1.91}, "In": {"Vzz_1e21_V_per_m2": 1.9, "asymmetry": 0.16, "Vzz_axis": "towards a neighbouring La", "isotope": "115In", "quadrupole_coupling_size_MHz": 35.5, "highest_NQR_line_MHz": 5.9}}}, "ground_state": {"method": "r²SCAN", "program": "dft", "energy_above_hull_meV_per_atom": 53, "magnetic_order": "ferromagnetic"}, "notes_on_the_results": {"notes": ["By Löwdin's projections, In's p orbital along the axis of Vzz holds 0.82 electrons, and the two across it 0.90 each on average. These counts move charge from anions to cations, so they compare only between sites with like neighbours, and to about 0.03 electron. In our tests an imbalance of under 0.2 electron followed the gradient poorly.", "At La1, La2 and Sc, a coarser mesh of k-points may change the gradient by up to a quarter, or by 0.04 × 10²¹ V/m² where it is small.", "Where the asymmetry is near 1, Vzz's sign and axis say little."]}, "run_times": {"this_property": ["r²SCAN single point with electric field gradients, 2 runs (12 atoms, spin-polarised): 68 s (480 k-points) and 97 s (240 k-points) on 16 vCPUs (Intel Xeon).", "r²SCAN single point (12 atoms, 240 k-points, spin-polarised): 2.2 min on 16 vCPUs (Intel Xeon).", "Together these used 79 vCPU-minutes."]}}